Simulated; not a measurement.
{"formula": "Sr2Cu2In", "space_group": "C2/c", "property": "plasma frequency and Fermi velocity", "method": {"name": "r²SCAN", "program": "The DFT code and BoltzTraP2 26.3.1", "known_error": "In our tests on 28 metals, its plasma frequencies missed the measured ones by 13% in the median and were mostly too high, most of all in the magnets Fe and FeSn, at 1.7 and 2.6 times the measured."}, "notes": ["BoltzTraP2 interpolated the bands from 1691 irreducible k-points. The sums over the Fermi surface are at 300 K, without spin–orbit coupling. The plasma frequency is Drude's, unscreened. All electrons are taken to have one mean free path λ, which isn't calculated. Correlations that make electrons heavier are left out."], "structure": {"cell": {"a": 10.382, "b": 6.008, "c": 8.396, "beta": 103.75}, "sites": [["Sr", "8f", 0.1477, 0.145, 0.1469], ["Cu", "8f", 0.1443, 0.3542, 0.4986], ["In", "4e", 0, 0.6318, 0.25]], "relaxed_in": "r²SCAN", "starting_structure": "a calculated one from the Alexandria database"}, "values": {"plasma_frequency_eV": 3.0, "rms_fermi_velocity_1e5_m_per_s": 3.53, "resistivity_times_mean_free_path_1e-16_ohm_m2": 21.4, "lowest_plasma_frequency_eV": 2.75, "highest_plasma_frequency_eV": 3.43, "resistivity_times_mean_free_path_along_best_axis_1e-16_ohm_m2": 17.7, "resistivity_times_mean_free_path_along_worst_axis_1e-16_ohm_m2": 24.7}, "ground_state": {"method": "r²SCAN", "program": "dft", "energy_above_hull_meV_per_atom": 54, "magnetic_order": "none"}, "notes_on_the_results": {"notes": ["The plasma frequency is 3.43 eV at 21° from [10−1], 2.78 at 8° from [101] and 2.75 along b, with a root mean square of 3.00. On their own k-mesh, these sums have 0.70 states per eV and atom at the Fermi level.", "The resistivity times λ is 17.7 × 10⁻¹⁶ Ω m² at 20° from [10−1], 23.4 at 8° from [101] and 24.7 along b, with a harmonic mean of 21.4."]}, "run_times": {"this_property": ["r²SCAN single point with band energies, 8 runs (10 atoms, 192 k-points): from 17 s (bands at 88 k-points) to 62 s (bands at 320 k-points) on 16 vCPUs, summing to 5.2 min.", "BoltzTraP2, band interpolation and Boltzmann transport, 4 runs (10 atoms): from 3 s (5 bands, 88 irreducible k-points) to 13 s (6 bands, 1,691 irreducible k-points) on 4 vCPUs (AMD EPYC), summing to 23 s.", "Together these used 86 vCPU-minutes."]}}